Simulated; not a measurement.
{"material": "amorphous Zr₅₄Al₄₆ oxynitride with 45% N", "family": "amorphous high-κ oxides", "design": {"base": "Zr", "second": "Al", "second_percent": 46, "third": null, "third_percent": 0, "fourth": null, "fourth_percent": 0, "nitrogen": 45}, "nominal_atomic_percent": {"Al": 18.81, "N": 26.59, "O": 32.5, "Zr": 22.09}, "method": "The learned potential PET-MAD-S 1.6 cooled 6 melts of about 99 atoms (starting temperature 3700 to 4300 K) at 82 to 95 K/ps, with its pressure corrected to DFT's, to 45% of their starting temperature, and then to 300 K in a few ps. r²SCAN+rVV10 then relaxed each glass's atoms and volume at 0 K. Springs kept the hot anions from pairing. So fast a quench leaves more disorder than a real glass has, and the composition may really crystallise or unmix. VASP then calculated the cells in r²SCAN+rVV10 at one k-point, without spin. A cell counts as relaxed if no force is over 0.15 eV/Å. A learned potential proposes how the ions follow a strain or a field, and directions in which it slides are pinned. That can leave one cell's modulus a fifth too high. The moduli are Voigt's averages, an upper bound. Neighbours are counted within 1.32 times the cation's usual distance to its three nearest anions, and their means are over the cations. The mean bond length averages each kind of bond's median. The formation energy is from the elements' crystals and molecules, whose runs had their own cutoff and k-meshes, with no correction. The electrons' responses are plain r²SCAN's. The spectrum is of independent electrons on a finer mesh, with the empty bands raised by HSE06's shift. Tauc's line is fitted where α is 30,000 to 200,000 per cm, and no gap is given where it ends well below the cells' lowest transitions. The index is at 633 nm, from ε∞ in a finite field, with that spectrum's dispersion.", "check_against_measurements": {"summary": "Against measurements on dense films and bulk glasses of oxides and oxynitrides, this method's mean error, and its root-mean-square error in a change, were: density 1% low and 5% (45 cases); Young's modulus 18% low and 21% (29 cases); index 1% high and 3% (34 cases); dielectric constant κ 3% low and 37% (76 cases); Tauc gap 13% low and 23% (31 cases, and 1 with no value). Over amorphous materials of all sorts, they were 1% high and 2% for 50 bond lengths, and 1% high and 13% for 53 coordination numbers. No formation energy or thermal conductivity was compared.", "properties": {"density": {"bar": "met", "least_change_taken_as_resolved": "12%"}, "Young's modulus": {"bar": "missed, with an error in a change of 21% (23% among films), against a bar of 11% and 64% for predicting no change", "least_change_taken_as_resolved": "26%"}, "refractive index": {"bar": "missed, with an error in a change of 4.1% among films, against a bar of 3.5% and 19% for predicting no change", "least_change_taken_as_resolved": "7%"}, "dielectric constant κ": {"bar": "missed, with an error in a change of 37% (45% among films), against a bar of 15% and 90% for predicting no change", "least_change_taken_as_resolved": "57%"}, "Tauc gap": {"bar": "missed, with an error in a change of 23%, against a bar of 9% and 39% for predicting no change", "least_change_taken_as_resolved": "26%"}, "mean bond length": {"bar": "missed, with an error in a change of 2.7% among films, against a bar of 2% and 22% for predicting no change", "least_change_taken_as_resolved": "4%"}, "mean coordination number": {"bar": "missed, with an error in a change of 13% (15% among films), against a bar of 10% and 69% for predicting no change", "least_change_taken_as_resolved": "17%"}}}, "known_limit": "In the comparison with measurements, five of nine films with much La or Zr had a calculated κ of 1.6 to 1.8 times the measured one, though two of LaLuO₃ had a third too little. So a rise in κ that comes from adding either may not be real.", "density_g_per_cm3": {"mean": 4.602, "standard_error": 0.015, "cells": 6}, "youngs_modulus_gpa": {"mean": 155.457, "standard_error": 4.664, "cells": 6}, "refractive_index": {"mean": 2.293, "standard_error": 0.004, "cells": 4}, "static_dielectric_constant": {"mean": 20.694, "standard_error": 0.627, "cells": 4}, "tauc_gap_ev": {"mean": 3.466, "standard_error": 0.104, "cells": 4}, "mean_coordination": {"mean": 5.144, "standard_error": 0.046, "cells": 6}, "mean_bond_length_angstrom": {"mean": 2.038, "standard_error": 0.004, "cells": 6}, "formation_energy_ev_per_atom": {"mean": -2.518, "standard_error": 0.008, "cells": 6}, "reuss_lower_bound_on_youngs_modulus_gpa": 144.026, "neighbours": {"Al": {"N": {"number": 2.152, "median_distance_angstrom": 1.869}, "O": {"number": 2.089, "median_distance_angstrom": 1.811}}, "N": {"Al": {"number": 1.525, "median_distance_angstrom": 1.869}, "Zr": {"number": 2.373, "median_distance_angstrom": 2.166}}, "O": {"Al": {"number": 1.212, "median_distance_angstrom": 1.811}, "Zr": {"number": 2.073, "median_distance_angstrom": 2.152}}, "Zr": {"N": {"number": 2.863, "median_distance_angstrom": 2.166}, "O": {"number": 3.053, "median_distance_angstrom": 2.152}}}, "spectrum": {"note": "Near and below the gap it includes the defect states that so fast a quench leaves.", "photon_energy_ev": [2.5, 3.0, 3.5, 4.0, 4.5, 5.0, 5.5, 6.0, 6.5], "epsilon_2": [0.0, 0.001, 0.063, 0.557, 1.684, 2.974, 3.803, 4.683, 5.144]}, "notes_on_the_results": {"remarks": ["HSE06's highest filled and lowest empty levels at Γ, which may be a defect's, lie 3.84, 3.27, 3.09, 3.68 eV apart in the cells. It puts the six levels on each side of the gap 0.86 eV further apart, on average, than r²SCAN does.", "Tauc's line is fitted to the cells' mean r²SCAN spectrum of independent electrons, raised by that much, where α is 30,000 to 200,000 cm⁻¹. α first reaches 10,000 cm⁻¹ at 3.65 eV and 100,000 cm⁻¹ at 4.35 eV.", "The cells' own indices are 2.290, 2.281, 2.298, 2.301, and those cells' mean density is 4.604 g/cm³."]}, "run_times": ["melt and quench on the learned potential PET-MAD-S 1.6 (with VASP's single points, to correct its pressure), 6 runs (98 to 100 atoms): 5,174 to 11,827 s each on 4 vCPUs (AMD EPYC).", "r²SCAN+rVV10 relaxation in VASP, 6 runs (98 to 100 atoms): 191 to 494 s each on 16 vCPUs (AMD EPYC, Intel Xeon).", "r²SCAN response to a field in VASP, 4 runs (98 to 100 atoms): 966 to 1,934 s each on 16 vCPUs (AMD EPYC).", "r²SCAN+rVV10 force constants in VASP, 4 runs (98 to 100 atoms): 424 to 688 s each on 16 vCPUs (AMD EPYC).", "r²SCAN+rVV10 elastic constants in VASP, 6 runs (98 to 100 atoms): 698 to 1,041 s each on 16 vCPUs (AMD EPYC).", "HSE06 levels in VASP, 4 runs (98 to 100 atoms): 141 to 228 s each on 16 vCPUs (AMD EPYC, Intel Xeon).", "r²SCAN optical spectrum in VASP, 4 runs (98 to 100 atoms): 498 to 698 s each on 16 vCPUs (AMD EPYC, Intel Xeon)."]}